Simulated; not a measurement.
{"material": "amorphous B₀.₈Ge₀.₂O₁.₆ on Si", "family": "amorphous insulators on silicon, germanium and other cubic channels", "design": {"channel": "Si", "host": "B", "guest": "Ge", "share": 0.2, "nitrogen": 0}, "what": "one cell of amorphous B₀.₈Ge₀.₂O₁.₆", "formula": "B40Ge10O80", "method": "Quenched from the melt with the learned potential PET-MAD, which also gave the vibrations, and relaxed with its cell in r²SCAN (our DFT code). The gap with vibrations is from one snapshot, so its difference from the gap at rest is noisy. A gap is at Γ. It passes over one filled level for every 20 anions, and up to as many empty ones that are spread over fewer than ten atoms. The optical permittivity is from r²SCAN in VASP.", "check_against_measurements": {"summary": "This method failed its check, against internal photoemission from one group on 12 channels and photoemission from seven groups on silicon. Between channels, a change in the insulator's conduction edge over the channel's valence edge was 0.68 eV off (root mean square), where 0.5 was allowed and predicting no change gives 0.70. A change of insulator was 0.69 eV off for electrons, against 0.64, and 0.87 for holes, against 0.92. Without silica, both were about twice as far off as predicting no change. Against internal photoemission, the conduction edges of insulators other than silica lay 0.5 eV too low on silicon, on average, and 0.5 eV too high on germanium. Barriers for holes were 0.7 eV too high on average, and Al₂O₃'s and HfO₂'s on silicon 0.9 to 2.3 eV too high. Nine of the alloy channels weren't compared, SiGe among them. The channel's gap, which the barrier for electrons subtracts, is unchecked, as are the density, the permittivity and the bonds.", "properties": {}}, "caveats": ["By our own rule, a cell is partly crystallised if its cations' strongest Bragg peak is over half a perfect crystal's. Glassy ones have 0.15 to 0.4 of it, and some lie between.", "The hybrid's gaps of these glasses can miss those of real films by about 2 eV either way. Silica's is 9.9 eV against a measured 8.9 (Afanas'ev and Stesmans, 2000)."], "quench_ps": 14.7, "partly_crystallised": false, "density_g_cm3": 2.156, "optical_permittivity_zz": 2.156, "gap_ev": {"r2scan": 5.287, "hse06": 6.557, "dielectric_dependent_pbe0": 9.644, "dielectric_dependent_pbe0_with_vibrations": 9.418}, "cations": {"B": {"anions_around": 3.025, "median_bond_angstrom": 1.369}, "Ge": {"anions_around": 4.2, "median_bond_angstrom": 1.751}}, "largest_force_left_ev_angstrom": 0.023, "structure_from_learned_potential": {"lattice_angstrom": [[12.308, 0.0, 0.0], [0.0, 12.308, 0.0], [0.0, 0.0, 12.308]], "sites_fractional": [["O", 0.0177, 0.1856, 0.939], ["O", 0.8573, 0.2686, 0.0857], ["O", 0.2799, 0.4739, 0.9312], ["O", 0.5396, 0.4059, 0.0436], ["B", 0.0227, 0.662, 0.6828], ["O", 0.3558, 0.2068, 0.6837], ["O", 0.3969, 0.3213, 0.34], ["O", 0.0271, 0.7728, 0.681], ["O", 0.6234, 0.0134, 0.3454], ["B", 0.2609, 0.9464, 0.6044], ["O", 0.7224, 0.3895, 0.4364], ["Ge", 0.0764, 0.6785, 0.3736], ["Ge", 0.1591, 0.1835, 0.9448], ["B", 0.1327, 0.4589, 0.4301], ["B", 0.9435, 0.7125, 0.045], ["B", 0.8616, 0.709, 0.4204], ["O", 0.2084, 0.2706, 0.8458], ["O", 0.5065, 0.4976, 0.8783], ["B", 0.6514, 0.0829, 0.6845], ["B", 0.1773, 0.8841, 0.3459], ["O", 0.8343, 0.9491, 0.7311], ["O", 0.1869, 0.87, 0.6375], ["O", 0.4028, 0.3219, 0.149], ["O", 0.3442, 0.9141, 0.5381], ["B", 0.7706, 0.4931, 0.878], ["B", 0.5731, 0.1124, 0.3325], ["O", 0.6827, 0.8701, 0.8182], ["O", 0.9309, 0.3917, 0.3592], ["O", 0.8624, 0.9433, 0.9628], ["O", 0.5764, 0.4674, 0.7034], ["O", 0.151, 0.5628, 0.3954], ["B", 0.5357, 0.5002, 0.9859], ["O", 0.2731, 0.9385, 0.3583], ["O", 0.7849, 0.4633, 0.9818], ["Ge", 0.9024, 0.1772, 0.195], ["B", 0.2019, 0.1748, 0.1673], ["O", 0.7975, 0.9352, 0.4849], ["B", 0.3694, 0.6654, 0.1178], ["O", 0.5154, 0.9296, 0.8926], ["O", 0.2175, 0.0543, 0.9345], ["B", 0.763, 0.3806, 0.5382], ["B", 0.9656, 0.9048, 0.981], ["O", 0.7991, 0.2109, 0.2942], ["O", 0.1669, 0.5391, 0.078], ["O", 0.5785, 0.5973, 0.023], ["O", 0.0538, 0.4352, 0.9033], ["B", 0.5685, 0.9307, 0.3948], ["O", 0.7814, 0.7469, 0.488], ["B", 0.4926, 0.3146, 0.0845], ["O", 0.5361, 0.2138, 0.0566], ["O", 0.4591, 0.9269, 0.3844], ["O", 0.6727, 0.0487, 0.5789], ["B", 0.913, 0.984, 0.6644], ["O", 0.5469, 0.1545, 0.2341], ["B", 0.7311, 0.8432, 0.4701], ["O", 0.1194, 0.3765, 0.3571], ["O", 0.7412, 0.458, 0.6127], ["B", 0.4126, 0.3014, 0.6682], ["O", 0.5839, 0.0248, 0.7467], ["O", 0.8488, 0.7719, 0.8007], ["B", 0.0219, 0.3429, 0.3137], ["B", 0.0709, 0.0301, 0.2484], ["O", 0.1695, 0.7824, 0.3922], ["O", 0.0162, 0.9601, 0.6459], ["O", 0.1959, 0.4552, 0.7172], ["O", 0.0507, 0.9643, 0.9407], ["O", 0.0179, 0.2675, 0.2345], ["B", 0.502, 0.4425, 0.7834], ["B", 0.8565, 0.6611, 0.7958], ["O", 0.6012, 0.7896, 0.0494], ["O", 0.839, 0.125, 0.9121], ["B", 0.8501, 0.0512, 0.9977], ["Ge", 0.8351, 0.405, 0.0991], ["O", 0.0174, 0.68, 0.2441], ["O", 0.1468, 0.0789, 0.1807], ["O", 0.1397, 0.4349, 0.5388], ["Ge", 0.04, 0.5168, 0.0194], ["Ge", 0.4308, 0.2461, 0.4535], ["O", 0.9307, 0.2189, 0.7691], ["B", 0.2642, 0.5238, 0.0289], ["B", 0.1598, 0.9649, 0.9661], ["B", 0.3165, 0.1366, 0.6075], ["O", 0.9379, 0.6131, 0.7361], ["O", 0.2561, 0.0498, 0.6432], ["O", 0.972, 0.07, 0.2686], ["O", 0.7533, 0.4294, 0.2136], ["Ge", 0.1837, 0.4093, 0.8489], ["O", 0.7354, 0.4194, 0.8021], ["O", 0.9624, 0.6887, 0.4615], ["O", 0.2879, 0.7402, 0.1083], ["B", 0.0791, 0.8652, 0.6559], ["B", 0.2966, 0.8437, 0.0673], ["O", 0.8701, 0.6867, 0.1251], ["B", 0.3581, 0.9248, 0.4287], ["B", 0.5533, 0.128, 0.1254], ["O", 0.6245, 0.8488, 0.4459], ["O", 0.9609, 0.4684, 0.1238], ["O", 0.3341, 0.1498, 0.4985], ["Ge", 0.5232, 0.9088, 0.0332], ["O", 0.8556, 0.0691, 0.104], ["Ge", 0.7986, 0.3499, 0.3237], ["O", 0.8282, 0.2911, 0.5643], ["O", 0.0927, 0.9285, 0.2923], ["O", 0.2045, 0.8787, 0.017], ["O", 0.9829, 0.6382, 0.9725], ["O", 0.984, 0.8139, 0.0373], ["O", 0.4545, 0.3286, 0.5681], ["O", 0.7817, 0.6001, 0.848], ["O", 0.699, 0.1762, 0.7228], ["B", 0.789, 0.8621, 0.7895], ["B", 0.6842, 0.4513, 0.7072], ["B", 0.9073, 0.6876, 0.2289], ["O", 0.4704, 0.6963, 0.1504], ["B", 0.5532, 0.6912, 0.075], ["O", 0.4259, 0.3653, 0.7591], ["O", 0.3556, 0.5623, 0.0799], ["O", 0.8351, 0.6976, 0.3129], ["O", 0.8665, 0.0752, 0.5972], ["O", 0.1981, 0.2325, 0.0717], ["O", 0.2745, 0.2088, 0.2449], ["O", 0.0996, 0.6005, 0.6326], ["O", 0.3879, 0.906, 0.0748], ["B", 0.9286, 0.1771, 0.8757], ["B", 0.3579, 0.282, 0.2421], ["O", 0.5795, 0.0254, 0.0911], ["O", 0.5472, 0.1694, 0.4247], ["B", 0.1418, 0.4975, 0.6304], ["B", 0.7727, 0.0214, 0.5452], ["B", 0.5965, 0.9414, 0.82], ["Ge", 0.8291, 0.2058, 0.6743]]}, "structure_after_r2scan": {"lattice_angstrom": [[13.137, -0.225, -0.638], [-0.225, 11.872, -0.534], [-0.638, -0.534, 12.101]], "sites_fractional": [["O", 0.041, 0.1836, 0.9057], ["O", 0.9129, 0.2589, 0.0643], ["O", 0.2562, 0.5074, 0.9557], ["O", 0.5429, 0.3711, 0.0463], ["B", 0.0031, 0.6785, 0.7029], ["O", 0.3483, 0.1971, 0.6991], ["O", 0.4041, 0.3177, 0.3656], ["O", 0.0034, 0.793, 0.7256], ["O", 0.5355, 0.9516, 0.3655], ["B", 0.2174, 0.9559, 0.6262], ["O", 0.7188, 0.3456, 0.3874], ["Ge", 0.0654, 0.739, 0.3818], ["Ge", 0.173, 0.2012, 0.9142], ["B", 0.1259, 0.525, 0.4354], ["B", 0.986, 0.7437, 0.0315], ["B", 0.8585, 0.7341, 0.3841], ["O", 0.2032, 0.2976, 0.8216], ["O", 0.5425, 0.4976, 0.9076], ["B", 0.6527, 0.0711, 0.688], ["B", 0.2024, 0.9227, 0.3533], ["O", 0.8219, 0.9066, 0.7133], ["O", 0.1474, 0.8837, 0.6636], ["O", 0.4298, 0.3236, 0.1762], ["O", 0.3018, 0.9096, 0.5868], ["B", 0.7883, 0.4446, 0.8461], ["B", 0.5003, 0.0576, 0.3635], ["O", 0.7292, 0.9079, 0.8735], ["O", 0.9226, 0.4001, 0.3513], ["O", 0.9089, 0.9275, 0.904], ["O", 0.5952, 0.4524, 0.7318], ["O", 0.1469, 0.6391, 0.429], ["B", 0.5446, 0.4793, 0.0182], ["O", 0.303, 0.9094, 0.3898], ["O", 0.7818, 0.3787, 0.9302], ["Ge", 0.9416, 0.1672, 0.1763], ["B", 0.2175, 0.1995, 0.1366], ["O", 0.7635, 0.9258, 0.4674], ["B", 0.3598, 0.6824, 0.127], ["O", 0.5573, 0.9355, 0.9095], ["O", 0.2363, 0.0742, 0.901], ["B", 0.7287, 0.3351, 0.4982], ["B", 0.0131, 0.9069, 0.9365], ["O", 0.8348, 0.1827, 0.2567], ["O", 0.1495, 0.5201, 0.108], ["O", 0.5563, 0.5705, 0.0953], ["O", 0.0473, 0.4348, 0.898], ["B", 0.5299, 0.8758, 0.4445], ["O", 0.7692, 0.7304, 0.4331], ["B", 0.508, 0.2971, 0.1148], ["O", 0.5515, 0.1928, 0.111], ["O", 0.4487, 0.8612, 0.5034], ["O", 0.6543, 0.0365, 0.575], ["B", 0.8859, 0.976, 0.6695], ["O", 0.5069, 0.1198, 0.2741], ["B", 0.7107, 0.8204, 0.4517], ["O", 0.0942, 0.4546, 0.3446], ["O", 0.6617, 0.3904, 0.5624], ["B", 0.4187, 0.284, 0.6936], ["O", 0.6102, 0.0018, 0.7521], ["O", 0.8216, 0.7473, 0.8278], ["B", 0.0165, 0.3739, 0.3134], ["B", 0.1154, 0.0525, 0.2166], ["O", 0.1258, 0.8722, 0.4039], ["O", 0.9882, 0.9751, 0.666], ["O", 0.183, 0.4994, 0.7306], ["O", 0.0839, 0.9643, 0.8879], ["O", 0.0326, 0.2813, 0.2471], ["B", 0.531, 0.4295, 0.811], ["B", 0.8533, 0.6432, 0.805], ["O", 0.5902, 0.7638, 0.058], ["O", 0.8699, 0.1146, 0.8785], ["B", 0.8873, 0.0387, 0.9574], ["Ge", 0.8436, 0.378, 0.0665], ["O", 0.0259, 0.7142, 0.2393], ["O", 0.1474, 0.1108, 0.1294], ["O", 0.146, 0.4834, 0.5372], ["Ge", 0.035, 0.5196, 0.0217], ["Ge", 0.395, 0.2323, 0.4723], ["O", 0.9251, 0.2442, 0.759], ["B", 0.241, 0.5325, 0.0655], ["B", 0.1889, 0.9745, 0.9186], ["B", 0.2783, 0.1503, 0.6144], ["O", 0.9277, 0.612, 0.7376], ["O", 0.2082, 0.0698, 0.6381], ["O", 0.0197, 0.0639, 0.243], ["O", 0.7625, 0.3865, 0.1724], ["Ge", 0.17, 0.437, 0.8508], ["O", 0.7635, 0.3872, 0.7353], ["O", 0.9515, 0.7394, 0.4477], ["O", 0.2952, 0.7522, 0.0719], ["B", 0.0489, 0.8848, 0.6864], ["B", 0.3163, 0.8498, 0.0242], ["O", 0.9044, 0.7386, 0.0924], ["B", 0.3501, 0.8944, 0.4932], ["B", 0.5483, 0.1034, 0.1743], ["O", 0.6099, 0.8059, 0.4615], ["O", 0.9311, 0.4946, 0.0934], ["O", 0.2763, 0.1803, 0.5074], ["Ge", 0.5397, 0.8974, 0.0407], ["O", 0.8988, 0.0494, 0.0663], ["Ge", 0.8104, 0.3237, 0.2937], ["O", 0.8012, 0.2669, 0.5441], ["O", 0.1862, 0.9861, 0.2662], ["O", 0.2349, 0.8858, 0.9593], ["O", 0.0226, 0.6534, 0.9743], ["O", 0.0359, 0.8443, 0.0204], ["O", 0.4508, 0.3096, 0.5946], ["O", 0.8097, 0.5559, 0.8564], ["O", 0.6954, 0.1758, 0.7282], ["B", 0.8136, 0.8643, 0.8207], ["B", 0.6689, 0.4105, 0.6743], ["B", 0.9249, 0.7279, 0.2022], ["O", 0.4579, 0.7187, 0.1644], ["B", 0.5372, 0.6828, 0.1055], ["O", 0.4567, 0.345, 0.7911], ["O", 0.3245, 0.5755, 0.136], ["O", 0.8485, 0.7314, 0.2704], ["O", 0.8351, 0.0632, 0.6099], ["O", 0.2206, 0.2621, 0.0472], ["O", 0.2835, 0.2239, 0.2306], ["O", 0.0744, 0.6298, 0.6441], ["O", 0.4073, 0.9079, 0.0371], ["B", 0.9474, 0.1828, 0.8499], ["B", 0.3737, 0.2864, 0.2548], ["O", 0.5887, 0.0027, 0.1422], ["O", 0.4611, 0.1073, 0.455], ["B", 0.1325, 0.5373, 0.6383], ["B", 0.747, 0.0088, 0.5453], ["B", 0.6358, 0.9475, 0.8463], ["Ge", 0.8075, 0.2278, 0.68]]}, "run_times": ["r²SCAN and HSE06 on the channel's crystal in our DFT code (8 atoms): 26 s on 16 vCPUs (Intel Xeon).", "melt, quench and vibrations of the glass with PET-MAD, 6 runs (130 atoms): 2,185 to 4,788 s each on 4 vCPUs (AMD EPYC, Intel Xeon).", "r²SCAN relaxation of the glass in our DFT code, 6 runs (130 atoms): 280 to 979 s each on 16 vCPUs (AMD EPYC, Intel Xeon).", "levels of the glass in our DFT code, once with HSE06 and twice with dielectric-dependent PBE0, 6 runs (130 atoms): 328 to 1,250 s each on 16 vCPUs (AMD EPYC, Intel Xeon).", "melt and quench of the insulator on the channel with PET-MAD, 10 runs (247 atoms): 1,044 to 1,626 s each on 16 vCPUs (AMD EPYC).", "r²SCAN relaxation of the stack in our DFT code, 10 runs (247 atoms): 166 to 711 s each on 16 vCPUs (AMD EPYC, Intel Xeon)."]}